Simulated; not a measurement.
{"formula": "MgZnSeS", "space_group": "P3m1", "property": "large polarons", "method": {"name": "r²SCAN, by Fröhlich's model and Feynman's solution of it, from the band masses, the Born charges and the vibrations at Γ", "program": "dft", "known_error": "In our tests on six simple semiconductors and halides, the electrons' coupling lay within 20% of the value that follows from measurements in five (listed by Devreese, arXiv:cond-mat/0004497) and was half of it in CuCl (whose measured phonon we took from memory), and holes, edges of d or f bands and compounds of Pb, Bi or Po weren't tested."}, "notes": ["Spin–orbit coupling is left out. Where an edge is made of the levels of Se, other than s levels, it can change that carrier's mass severalfold, and the other values change with the mass.", "Masses are in electron masses, at the polar phonons' energy from each band edge, and α is the Fröhlich coupling. The model leaves out short-range forces, which can trap a carrier whatever its α.", "The remaining notes are on the crystal's structure and ground state.", "The gap in r²SCAN is typically 20 to 30% too narrow, by our tests."], "structure": {"cell": {"a": 4.017, "c": 6.525}, "sites": [["Mg", "1a", 0, 0, 0], ["Zn", "1b", "1/3", "2/3", 0.4746], ["Se", "1a", 0, 0, 0.6025], ["S", "1b", "1/3", "2/3", 0.116]], "relaxed_in": "r²SCAN", "starting_structure": "a calculated one, made by putting other elements into a structure from the Materials Project or the Crystallography Open Database and relaxing it with the learned potential PET-OMat"}, "values": {"electron_frohlich_coupling": 0.602, "electron_polaron_binding_meV": 24, "electron_polaron_mass_m_e": 0.2, "hole_frohlich_coupling": 1.32, "hole_polaron_binding_meV": 54, "hole_polaron_mass_m_e": 1.3, "mean_longitudinal_polar_phonon_meV": 40}, "ground_state": {"method": "r²SCAN", "program": "dft", "energy_above_hull_meV_per_atom": 24, "magnetic_order": "none"}, "notes_on_the_results": {"notes": ["ε∞ is 4.92 and ε₀ is 7.85, and 1/ε∞ − 1/ε₀, as a mean over directions, is 0.0759. The longitudinal polar modes that screen most lie between 26 and 48 meV.", "Electrons, at Γ: the conductivity mass is 0.18, and α uses ⟨√m⟩² = 0.18. Summed over the polar modes, α is 0.60, and with a mean phonon of 40 meV the length √(ħ/2mω) is 22.9 Å. The polaron is bound by 24.3 meV, and its mass is 0.20.", "Holes, at Γ: the conductivity mass is 0.96, and α uses ⟨√m⟩² = 0.86, over 2 bands. Summed over the polar modes, α is 1.32, and with a mean phonon of 40 meV the length √(ħ/2mω) is 10.5 Å. The polaron is bound by 54.2 meV, and its mass is 1.3. With the band's anisotropy, the coupling is taken to add to the polaron's mass as α = 1.63 would in a round band. By direction and band, the masses run from about 0.16 to 4.4 or more, so one mass stands for them only roughly."]}, "run_times": {"this_property": ["r²SCAN DFPT Γ-point phonons, permittivity and Born charges with their ground state (4 atoms, 196 k-points, further k-points of its own for the field's response): 39 s on 4 vCPUs (AMD EPYC).", "r²SCAN single point with band energies (4 atoms, 144 k-points, bands at 56 k-points): 6 s on 4 vCPUs (AMD EPYC).", "Together these used 3.0 vCPU-minutes."]}}